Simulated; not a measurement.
{"formula": "CaH2Cl6", "space_group": "C2/c", "property": "orbital make-up of the electronic states", "method": {"name": "r²SCAN+rVV10, with Löwdin's projections of the states", "program": "our DFT code", "known_error": "In our tests on 61 crystals, our DFT code and VASP agreed within 0.05 eV on a centre and 1 point on a share nine times in ten, but another choice of orbitals often changes a share by 10 to 60% of itself, and typically moves a centre by 0.1 eV, or by 0.3 for an early metal's d and 0.7 for a metal's p."}, "notes": ["Our DFT code projects the states on free atoms' orbitals, made orthogonal by Löwdin's method, and our own script averages over energy, so counts and shares are approximate.", "A shell's centre is the mean energy of the middle 80% of its filled states, over all its element's atoms, and its marks are the means around their 10% and 90% points. Its count includes its share of the bonds, so a formally empty shell has one too.", "Energies are from the valence-band top, and states are counted down to −12 eV, or −17 for Cl 3p. A shell may have gaps between its marks, so its centre is a mean and needn't be a level. Weight in a distant band can pull a mark far out, and the centre too.", "The shares of the highest filled and the lowest empty state are means over any states that are degenerate with them. Those within 0.3 eV can differ, since a flatter band nearby can outweigh that state.", "The rest of the states lies in shells that aren't named, such as most elements' outer s, or in no orbital, as between the atoms. Most metals' empty p shells aren't projected on, so their neighbours' counts and shares take in part of that weight.", "The empty d shell of Ca is projected on for the shares, and not for the counts.", "The d shell of Ca is wide enough to take in part of the neighbours' states, so its weight in the filled states can be too high.", "The remaining notes are on the crystal's structure and ground state.", "The gap of a halide in r²SCAN+rVV10 is typically 25 to 35% too narrow, by our tests."], "caution": "The crystal's structure or ground state is in some doubt; see the notes after the results.", "structure": {"cell": {"a": 10.31, "b": 11.773, "c": 7.662, "beta": 104.02}, "sites": [["Ca", "4e", 0, 0.0571, 0.25], ["H", "8f", 0.2272, 0.2881, 0.2576], ["Cl", "8f", 0.0902, 0.4784, 0.481], ["Cl", "8f", 0.1387, 0.0912, 0.5942], ["Cl", "8f", 0.1393, 0.2339, 0.132]], "relaxed_in": "r²SCAN+rVV10", "starting_structure": "a calculated one from the Alexandria database"}, "values": {"filled_shells": {"H 1s": {"electrons_per_atom": 0.4, "centre_eV": -5.62, "lower_mark_eV": -5.7, "upper_mark_eV": -5.0}, "Cl 3p": {"electrons_per_atom": 5.4, "centre_eV": -2.06, "lower_mark_eV": -5.0, "upper_mark_eV": -0.4}}, "shares_within_0.3_eV_of_the_valence_band_top_percent": {"Cl 3p": 99}, "shares_within_0.3_eV_of_the_conduction_band_bottom_percent": {"Cl 3p": 89, "Ca 3d": 1, "the rest": 10}, "shares_of_the_highest_filled_state_percent": {"Cl 3p": 100}, "shares_of_the_lowest_empty_state_percent": {"Cl 3p": 89, "Ca 3d": 2, "the rest": 9}}, "ground_state": {"method": "r²SCAN+rVV10", "program": "our DFT code", "energy_above_hull_meV_per_atom": 54, "magnetic_order": "none"}, "notes_on_the_results": {"notes": ["The remaining notes are on the crystal's structure and ground state.", "The crystal's relaxation moved far from the starting structure."]}, "run_times": {"this_property": ["Our DFT code, r²SCAN+rVV10 single point with density of states, 2 runs (18 atoms, 4×4×4 k-mesh, 8×8×8 k-mesh for the density of states): 21 to 44 s each on 16 vCPUs.", "Of these, the runs added for the analysis of the shells (methods run: r²SCAN+rVV10) used 12 vCPU-minutes.", "Of these, the runs added for the analysis of the band edges (methods run: r²SCAN+rVV10) used 5.6 vCPU-minutes.", "A calculation may also rest on runs that weren't added for it."]}}